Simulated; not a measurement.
{"formula": "RbIn2Sn2Cl7", "space_group": "Imm2", "property": "effective masses", "method": {"name": "r²SCAN+rVV10 without spin–orbit coupling or phonons, as the bare bands' conductivity masses, averaged over each edge's carriers at 300 K", "program": "The DFT code and BoltzTraP2 26.3.1", "known_error": "In our tests against HSE06 with spin–orbit coupling, r²SCAN's mean masses were 8% off for the electrons of 12 semiconductors and 13% off for the holes of nine, which were mostly too light."}, "notes": ["A carrier's mass is the harmonic mean over directions.", "The distance to the next band is the least at one k-point, among the states within 0.1 eV of the edge.", "Spin–orbit coupling on its heavy atoms can change the masses markedly.", "Values are capped at 50 mₑ. A heavier mass is only rough, and the interpolation's noise can make it far too light.", "Coordinates of k are in the reciprocal axes of the conventional cell.", "The remaining notes are on the crystal's structure and ground state.", "The gap of a halide in r²SCAN+rVV10 is typically 25 to 35% too narrow, by our tests.", "With spin–orbit coupling a gap in r²SCAN+rVV10 is usually too narrow, so it needn't be nearer the real one than the gap without."], "structure": {"cell": {"a": 5.505, "b": 23.138, "c": 6.134}, "sites": [["Rb", "2a", 0, 0, 0], ["In", "4d", 0, 0.2886, 0.4254], ["Sn", "4d", 0, 0.3881, 0.0271], ["Cl", "2b", 0, 0.5, 0.1385], ["Cl", "4d", 0, 0.1065, 0.5283], ["Cl", "4d", 0, 0.2646, 0.8755], ["Cl", "4d", 0, 0.4145, 0.625]], "relaxed_in": "r²SCAN+rVV10", "starting_structure": "a calculated one from the Alexandria database"}, "values": {"electron_mass_mₑ": 1.7, "electron_masses_by_direction_mₑ": {"along c": 1.2, "along b": 1.7, "along a": 2.7}, "electron_density_of_states_mass_mₑ": 4.4, "effective_density_of_conduction_states_at_300_K_per_cm3": 2.3e+20, "conduction_bottom_at": "zone-boundary point k = (0.5, 0.5, 0.5)", "distance_to_the_next_conduction_band_eV": 0.0, "hole_mass_mₑ": 0.66, "hole_masses_by_direction_mₑ": {"along a": 0.25, "along c": 1.7, "along b": "over 50"}, "hole_density_of_states_mass_mₑ": 1.8, "effective_density_of_valence_states_at_300_K_per_cm3": 5.9e+19, "valence_top_at": "zone-boundary point k = (0.5, 0.5, 0.5)", "distance_to_the_next_valence_band_eV": 0.22}, "ground_state": {"method": "r²SCAN+rVV10", "program": "dft", "energy_above_hull_meV_per_atom": 106, "magnetic_order": "none"}, "notes_on_the_results": {"notes": ["Holes, whose edge lies at the zone-boundary point k = (0.5, 0.5, 0.5): 0.25 mₑ along a, 1.70 along c and 1500 along b, with a harmonic mean of 0.66. Their density-of-states mass, with all bands and valleys, is 1.76 mₑ. At the edge's own wavevector, the next band lies 0.23 eV lower. Among the states within 0.1 eV of the edge, that vertical distance falls to about 0.22 eV."]}, "run_times": {"this_property": ["r²SCAN+rVV10 single point with band energies, 6 runs (12 atoms, 25 k-points): from 9 s (bands at 33 k-points) to 78 s (bands at 320 k-points) on 16 vCPUs, summing to 3.5 min.", "BoltzTraP2, band interpolation and Boltzmann transport (12 atoms, 6 bands, 681 irreducible k-points): 11 s on 4 vCPUs (Intel Xeon).", "Together these used 56 vCPU-minutes."]}}